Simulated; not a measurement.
{"formula": "InGaS3", "space_group": "P6_1", "property": "elastic stiffness", "method": {"name": "r²SCAN, from the stresses under strains of about 1% with the atoms relaxed, at 0 K", "program": "dft", "known_error": "In our tests of r²SCAN on semiconductors and insulators without moments, the bulk modulus was typically 6% from the measured one (167 crystals), and the shear modulus 4%, mostly too high (57)."}, "notes": ["The constants are the independent ones, in Voigt's notation, with x along a and y in the plane of a and b.", "The first three moduli are a polycrystal's, as Hill's means of Reuss's and Voigt's bounds, and they give the sound speeds and the Debye temperature. The hydrostatic bulk modulus is a single crystal's, in the limit of zero pressure. The minimum conductivity is Cahill's estimate of what vibrations alone would carry in the same solid fully disordered, at high temperature, and isn't the crystal's.", "An elastically stable crystal can still have unstable vibrations.", "The remaining notes are on the crystal's structure and ground state.", "The gap in r²SCAN is typically 20 to 30% too narrow, by our tests."], "values": {"bulk_modulus_GPa": 32.2, "shear_modulus_GPa": 18.8, "young_modulus_GPa": 47.2, "poisson_ratio": 0.26, "elastically_stable": true, "elastic_constants_GPa": {"C11": 51.1, "C12": 22.2, "C13": 19.6, "C33": 66.3, "C44": 23.1}, "density_g_per_cm3": 3.89, "hydrostatic_bulk_modulus_GPa": 32.1, "bulk_modulus_bounds_GPa": [32.1, 32.4], "shear_modulus_bounds_GPa": [18.3, 19.3], "universal_anisotropy_index": 0.27, "bulk_over_shear_modulus": 1.71, "young_moduli_along_x_y_z_GPa": [39.4, 39.4, 55.8], "linear_compressibilities_along_x_y_z_per_TPa": [11.4, 11.4, 8.33], "longitudinal_sound_speed_km_per_s": 3.83, "transverse_sound_speed_km_per_s": 2.2, "mean_sound_speed_km_per_s": 2.44, "debye_temperature_K": 252, "minimum_lattice_thermal_conductivity_W_per_m_K": 0.55}, "structure": {"cell": {"a": 6.777, "c": 18.056}, "sites": [["In", "6a", 0.003, 0.3323, 0], ["Ga", "6a", 0.0152, 0.3319, 0.6387], ["S", "6a", 0.0021, 0.7074, 0.011], ["S", "6a", 0.0295, 0.6596, 0.3523], ["S", "6a", 0.0399, 0.366, 0.1489]], "relaxed_in": "r²SCAN", "starting_structure": "a calculated one from the Materials Cloud three-dimensional crystals database, as copied in the data set Massive Atomic Diversity"}, "ground_state": {"method": "r²SCAN", "program": "dft", "energy_above_hull_meV_per_atom": 0, "magnetic_order": "none"}, "run_times": {"this_property": ["r²SCAN relaxation in a fixed cell for the elastic constants, 3 runs (30 atoms, 50 k-points): from 2.6 min (3 steps) to 6.7 min (5 steps) on 4 vCPUs, summing to 13 min.", "r²SCAN relaxation in a fixed cell for the elastic constants, 2 runs (30 atoms, 50 k-points, 6 steps): 82 s to 2.1 min each on 16 vCPUs (AMD EPYC).", "Together these used 1.8 vCPU-hours."]}}